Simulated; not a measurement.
{"formula": "HfTa2Si", "space_group": "Cmcm", "property": "electric field gradients and quadrupole couplings", "method": {"name": "r²SCAN", "program": "dft", "known_error": "In our tests on 74 crystals, 83 quadrupole couplings of various elements lay typically 10% from the measured ones, and within 25% four times in five, though small ones can be far off."}, "notes": ["The gradients are for atoms at rest. Vzz is the tensor's principal value of largest size. A coupling is the size of eQVzz/h, for the isotope's tabulated quadrupole moment Q (Stone, IAEA, INDC(NDS)-0833, 2021).", "Spin–orbit coupling is left out, which can move the gradients at and beside Hf and Ta. In our tests it moved some heavy elements' by next to nothing, and Bi's in Bi₂Se₃ by over half."], "caution": "Some of these results are doubtful; see the notes after them.", "structure": {"cell": {"a": 3.576, "b": 9.944, "c": 8.037}, "sites": [["Hf", "4c", 0, 0.0505, 0.25], ["Ta", "8f", 0, 0.3575, 0.0476], ["Si", "4c", 0, 0.7627, 0.25]], "relaxed_in": "r²SCAN", "starting_structure": "a calculated one from the Alexandria database"}, "values": {"sites": {"Hf": {"Vzz_1e21_V_per_m2": -9.63, "asymmetry": 0.03, "Vzz_axis": "along a", "isotope": "177Hf", "quadrupole_coupling_size_MHz": 785, "highest_NQR_line_MHz": 168}, "Ta": {"Vzz_1e21_V_per_m2": 15.7, "asymmetry": 0.67, "isotope": "181Ta", "quadrupole_coupling_size_MHz": 1203, "highest_NQR_line_MHz": 246}, "Si": {"Vzz_1e21_V_per_m2": 0.86, "asymmetry": 0.94}}}, "ground_state": {"method": "r²SCAN", "program": "dft", "energy_above_hull_meV_per_atom": 55, "magnetic_order": "none"}, "notes_on_the_results": {"notes": ["At Ta and Si, a coarser mesh of k-points may change the gradient by up to a quarter, or by 0.04 × 10²¹ V/m² where it is small.", "Where the asymmetry is near 1, Vzz's sign and axis say little."]}, "run_times": {"this_property": ["r²SCAN single point with electric field gradients, 2 runs (8 atoms): 14 s (1,280 k-points) and 22 s (2,880 k-points) on 16 vCPUs (AMD EPYC)."]}}